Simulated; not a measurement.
{"formula": "Cs2VBr4F2", "space_group": "C2/m", "property": "altermagnetism and spin splitting", "method": {"name": "r²SCAN+U+rVV10 (U = 1 eV on V)", "program": "dft", "known_error": "Its classing of a given order agreed with a second analysis for all 137 antiferromagnets in our tests, so it is as sure as the calculated order and structure."}, "notes": ["These values belong to the calculated collinear order, which may well not be the real one, and another order would have others.", "The remaining notes are on the crystal's structure and ground state.", "In our tests on five chlorides and bromides, the gap in r²SCAN with a U was up to 1.5 eV too narrow. We have tested no fluoride, whose gap may be several eV too narrow.", "r²SCAN+U+rVV10 can choose the wrong magnetic order, or give one to a crystal that really has none.", "A U can give moments to a compound with one d electron that really has none, as it does the metal SrVO₃, and VO₂, whose ions really pair."], "caution": "The crystal's structure or ground state is in some doubt; see the notes after the results.", "structure": {"cell": {"a": 12.028, "b": 7.513, "c": 5.944, "beta": 102.71}, "sites": [["Cs", "4i", 0.3302, 0, 0.6609], ["V", "2a", 0, 0, 0], ["Br", "8j", 0.0945, 0.2384, 0.8101], ["F", "4i", 0.119, 0, 0.239]], "relaxed_in": "r²SCAN+U+rVV10 (U = 1 eV on V)", "starting_structure": "a calculated one from the Alexandria database"}, "values": {"is_altermagnet": false, "largest_spin_moment_within_a_sphere_μB": 0.76}, "ground_state": {"method": "r²SCAN+U+rVV10", "program": "dft", "energy_above_hull_meV_per_atom": 32, "magnetic_order": "antiferromagnetic", "kind_of_order_is_decided_in_this_method": false}, "notes_on_the_results": {"notes": ["In the calculated order, spins are parallel out to 5.94 Å, and opposed in half of the V–V pairs at 7.09 Å and in all at 7.51 Å. The real crystal's pattern can be another.", "It isn't an altermagnet, since a translation takes one spin's atoms to the other's, which makes the two spins' bands the same at every k-point. None of the orders that were searched is one.", "The remaining notes are on the crystal's structure and ground state.", "The magnetic order is undecided, since the lowest states are too close to rank with confidence."]}}